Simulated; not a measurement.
{"series": "Core levels of the products of the adsorption of Si(nPr)Cl3 on Ru(0001)", "what_changes": "how the surface is ended", "about": "These values are gathered from the members' own records, and the series may have further members that aren't given here. A pair of members is compared in the methods that have both. The methods disagree on it if two put it in opposite orders, each by more than any stated margin, and it's otherwise too close to tell if one is within that margin. Signs are counted likewise. A percentage is null where the mean size is within the margin. Agreement between methods doesn't show that they're right.", "quantities": [{"quantity": "Si 2p3/2 binding energy from the Fermi level, in eV", "methods_and_checks": ["Plane-wave PAW DFT in VASP 6.6.1, as the difference of total energies with and without a core hole, corrected on a surface for the hole's periodic images. Each functional takes the same structure, which r²SCAN+rVV10 in our DFT code relaxed, mostly from a learned potential's proposal. Each element's binding energies are tied to one measured line, so the functionals' agreement on their size shows little, and it's their changes between members that test them. The runs have a frozen core, and on our test molecules r²SCAN's 2p shifts of Al, Si, P and S were on average 6 to 7% larger than all-electron PySCF's, by up to 0.6 eV, and some metals' were off by as large a share or more. A small shift whose initial- and final-state parts nearly cancel can be off by a larger one. A member with unlike atoms of an element gives the sort that its note names. Unless the quantity names an element, that atom can be of another element from one member to the next, as the one that binds comes first. Outside metals each face has its own zero, its vacuum level, so a change of binding energy between faces includes that of their potentials, and spectra wouldn't show it as it stands. Members can differ in their site and coverage, and their own records have the known errors."], "members": [{"member": "bare Ru(0001)", "note": "2p3/2 of Si in C3H7Cl2Si, bonded to C and 2 Cl, and to Ru of the surface; its sort is unchecked against measurements", "r²SCAN": 100.78, "RPBE": 100.76, "PBEsol": 100.79}, {"member": "Ru(0001), with a quarter layer of O in hcp hollows (2×2)", "note": "2p3/2 of Si in C3H7ClSi, bonded to C and Cl, and to O and Ru of the surface; its sort is unchecked against measurements", "r²SCAN": 100.22, "RPBE": 100.25, "PBEsol": 100.29}], "agreement": {"margin": 0.1, "all methods": {"on_each_member's_sign": {"agree": 2, "disagree": 0}, "on_each_pair's_order": {"agree": 1, "disagree": 0}}, "RPBE against r²SCAN": {"on_each_member's_sign": {"agree": 2, "disagree": 0}, "on_each_pair's_order": {"agree": 1, "disagree": 0}, "mean_difference": 0.005, "mean_absolute_difference_as_percent_of_the_mean_size": 0.0, "mean_absolute_difference_in_changes_between_members_as_percent_of_their_mean_size": 8.9}, "PBEsol against r²SCAN": {"on_each_member's_sign": {"agree": 2, "disagree": 0}, "on_each_pair's_order": {"agree": 1, "disagree": 0}, "mean_difference": 0.04, "mean_absolute_difference_as_percent_of_the_mean_size": 0.0, "mean_absolute_difference_in_changes_between_members_as_percent_of_their_mean_size": 10.7}}}, {"quantity": "shift from free Si(nPr)Cl3's Si bonded to C and 3 Cl, in eV", "methods_and_checks": ["Plane-wave PAW DFT in VASP 6.6.1, as the difference of total energies with and without a core hole, corrected on a surface for the hole's periodic images. Each functional takes the same structure, which r²SCAN+rVV10 in our DFT code relaxed, mostly from a learned potential's proposal. Each element's binding energies are tied to one measured line, so the functionals' agreement on their size shows little, and it's their changes between members that test them. The runs have a frozen core, and on our test molecules r²SCAN's 2p shifts of Al, Si, P and S were on average 6 to 7% larger than all-electron PySCF's, by up to 0.6 eV, and some metals' were off by as large a share or more. A small shift whose initial- and final-state parts nearly cancel can be off by a larger one. A member with unlike atoms of an element gives the sort that its note names. Unless the quantity names an element, that atom can be of another element from one member to the next, as the one that binds comes first. Outside metals each face has its own zero, its vacuum level, so a change of binding energy between faces includes that of their potentials, and spectra wouldn't show it as it stands. Members can differ in their site and coverage, and their own records have the known errors."], "members": [{"member": "bare Ru(0001)", "note": "2p3/2 of Si in C3H7Cl2Si, bonded to C and 2 Cl, and to Ru of the surface; counted from free Si(nPr)Cl3's Si bonded to C and 3 Cl; its sort is unchecked against measurements", "r²SCAN": -3.08, "RPBE": -3.05, "PBEsol": -2.79}, {"member": "Ru(0001), with a quarter layer of O in hcp hollows (2×2)", "note": "2p3/2 of Si in C3H7ClSi, bonded to C and Cl, and to O and Ru of the surface; counted from free Si(nPr)Cl3's Si bonded to C and 3 Cl; its sort is unchecked against measurements", "r²SCAN": -3.47, "RPBE": -3.41, "PBEsol": -3.17}], "agreement": {"margin": 0.1, "all methods": {"on_each_member's_sign": {"agree": 2, "disagree": 0}, "on_each_pair's_order": {"agree": 1, "disagree": 0}}, "RPBE against r²SCAN": {"on_each_member's_sign": {"agree": 2, "disagree": 0}, "on_each_pair's_order": {"agree": 1, "disagree": 0}, "mean_difference": 0.045, "mean_absolute_difference_as_percent_of_the_mean_size": 1.4, "mean_absolute_difference_in_changes_between_members_as_percent_of_their_mean_size": 7.7}, "PBEsol against r²SCAN": {"on_each_member's_sign": {"agree": 2, "disagree": 0}, "on_each_pair's_order": {"agree": 1, "disagree": 0}, "mean_difference": 0.295, "mean_absolute_difference_as_percent_of_the_mean_size": 9.0, "mean_absolute_difference_in_changes_between_members_as_percent_of_their_mean_size": 2.6}}}, {"quantity": "Cl 2p3/2 binding energy from the Fermi level, in eV", "methods_and_checks": ["Plane-wave PAW DFT in VASP 6.6.1, as the difference of total energies with and without a core hole, corrected on a surface for the hole's periodic images. Each functional takes the same structure, which r²SCAN+rVV10 in our DFT code relaxed, mostly from a learned potential's proposal. Each element's binding energies are tied to one measured line, so the functionals' agreement on their size shows little, and it's their changes between members that test them. The runs have a frozen core, and on our test molecules r²SCAN's 2p shifts of Al, Si, P and S were on average 6 to 7% larger than all-electron PySCF's, by up to 0.6 eV, and some metals' were off by as large a share or more. A small shift whose initial- and final-state parts nearly cancel can be off by a larger one. A member with unlike atoms of an element gives the sort that its note names. Unless the quantity names an element, that atom can be of another element from one member to the next, as the one that binds comes first. Outside metals each face has its own zero, its vacuum level, so a change of binding energy between faces includes that of their potentials, and spectra wouldn't show it as it stands. Members can differ in their site and coverage, and their own records have the known errors."], "members": [{"member": "bare Ru(0001)", "note": "2p3/2 of Cl, bonded to 3 Ru of the surface; its sort is unchecked against measurements", "r²SCAN": 198.89, "RPBE": 198.96, "PBEsol": 199.01}, {"member": "Ru(0001), with a quarter layer of O in hcp hollows (2×2)", "note": "2p3/2 of Cl, bonded to 3 Ru of the surface; its sort is unchecked against measurements", "r²SCAN": 198.46, "RPBE": 198.55, "PBEsol": 198.62}], "agreement": {"margin": 0.1, "all methods": {"on_each_member's_sign": {"agree": 2, "disagree": 0}, "on_each_pair's_order": {"agree": 1, "disagree": 0}}, "RPBE against r²SCAN": {"on_each_member's_sign": {"agree": 2, "disagree": 0}, "on_each_pair's_order": {"agree": 1, "disagree": 0}, "mean_difference": 0.08, "mean_absolute_difference_as_percent_of_the_mean_size": 0.0, "mean_absolute_difference_in_changes_between_members_as_percent_of_their_mean_size": 4.7}, "PBEsol against r²SCAN": {"on_each_member's_sign": {"agree": 2, "disagree": 0}, "on_each_pair's_order": {"agree": 1, "disagree": 0}, "mean_difference": 0.14, "mean_absolute_difference_as_percent_of_the_mean_size": 0.1, "mean_absolute_difference_in_changes_between_members_as_percent_of_their_mean_size": 9.3}}}, {"quantity": "shift from free Si(nPr)Cl3's Cl bonded to Si, in eV", "methods_and_checks": ["Plane-wave PAW DFT in VASP 6.6.1, as the difference of total energies with and without a core hole, corrected on a surface for the hole's periodic images. Each functional takes the same structure, which r²SCAN+rVV10 in our DFT code relaxed, mostly from a learned potential's proposal. Each element's binding energies are tied to one measured line, so the functionals' agreement on their size shows little, and it's their changes between members that test them. The runs have a frozen core, and on our test molecules r²SCAN's 2p shifts of Al, Si, P and S were on average 6 to 7% larger than all-electron PySCF's, by up to 0.6 eV, and some metals' were off by as large a share or more. A small shift whose initial- and final-state parts nearly cancel can be off by a larger one. A member with unlike atoms of an element gives the sort that its note names. Unless the quantity names an element, that atom can be of another element from one member to the next, as the one that binds comes first. Outside metals each face has its own zero, its vacuum level, so a change of binding energy between faces includes that of their potentials, and spectra wouldn't show it as it stands. Members can differ in their site and coverage, and their own records have the known errors."], "members": [{"member": "bare Ru(0001)", "note": "2p3/2 of Cl, bonded to 3 Ru of the surface; counted from free Si(nPr)Cl3's Cl bonded to Si; its sort is unchecked against measurements", "r²SCAN": -2.21, "RPBE": -2.22, "PBEsol": -1.94}, {"member": "Ru(0001), with a quarter layer of O in hcp hollows (2×2)", "note": "2p3/2 of Cl, bonded to 3 Ru of the surface; counted from free Si(nPr)Cl3's Cl bonded to Si; its sort is unchecked against measurements", "r²SCAN": -2.47, "RPBE": -2.48, "PBEsol": -2.2}], "agreement": {"margin": 0.1, "all methods": {"on_each_member's_sign": {"agree": 2, "disagree": 0}, "on_each_pair's_order": {"agree": 1, "disagree": 0}}, "RPBE against r²SCAN": {"on_each_member's_sign": {"agree": 2, "disagree": 0}, "on_each_pair's_order": {"agree": 1, "disagree": 0}, "mean_difference": -0.01, "mean_absolute_difference_as_percent_of_the_mean_size": 0.4, "mean_absolute_difference_in_changes_between_members_as_percent_of_their_mean_size": 0.0}, "PBEsol against r²SCAN": {"on_each_member's_sign": {"agree": 2, "disagree": 0}, "on_each_pair's_order": {"agree": 1, "disagree": 0}, "mean_difference": 0.27, "mean_absolute_difference_as_percent_of_the_mean_size": 11.5, "mean_absolute_difference_in_changes_between_members_as_percent_of_their_mean_size": 0.0}}}, {"quantity": "C 1s binding energy from the Fermi level, in eV", "methods_and_checks": ["Plane-wave PAW DFT in VASP 6.6.1, as the difference of total energies with and without a core hole, corrected on a surface for the hole's periodic images. Each functional takes the same structure, which r²SCAN+rVV10 in our DFT code relaxed, mostly from a learned potential's proposal. Each element's binding energies are tied to one measured line, so the functionals' agreement on their size shows little, and it's their changes between members that test them. The runs have a frozen core, and on our test molecules r²SCAN's 2p shifts of Al, Si, P and S were on average 6 to 7% larger than all-electron PySCF's, by up to 0.6 eV, and some metals' were off by as large a share or more. A small shift whose initial- and final-state parts nearly cancel can be off by a larger one. A member with unlike atoms of an element gives the sort that its note names. Unless the quantity names an element, that atom can be of another element from one member to the next, as the one that binds comes first. Outside metals each face has its own zero, its vacuum level, so a change of binding energy between faces includes that of their potentials, and spectra wouldn't show it as it stands. Members can differ in their site and coverage, and their own records have the known errors."], "members": [{"member": "bare Ru(0001)", "note": "1s of C in C3H7Cl2Si, bonded to 2 H, C and Si; its sort is unchecked against measurements", "r²SCAN": 283.97, "RPBE": 284.03, "PBEsol": 284.03}, {"member": "Ru(0001), with a quarter layer of O in hcp hollows (2×2)", "note": "1s of C in C3H7ClSi, bonded to 2 H, C and Si; its sort is unchecked against measurements", "r²SCAN": 283.63, "RPBE": 283.75, "PBEsol": 283.79}], "agreement": {"margin": 0.1, "all methods": {"on_each_member's_sign": {"agree": 2, "disagree": 0}, "on_each_pair's_order": {"agree": 1, "disagree": 0}}, "RPBE against r²SCAN": {"on_each_member's_sign": {"agree": 2, "disagree": 0}, "on_each_pair's_order": {"agree": 1, "disagree": 0}, "mean_difference": 0.09, "mean_absolute_difference_as_percent_of_the_mean_size": 0.0, "mean_absolute_difference_in_changes_between_members_as_percent_of_their_mean_size": 17.6}, "PBEsol against r²SCAN": {"on_each_member's_sign": {"agree": 2, "disagree": 0}, "on_each_pair's_order": {"agree": 1, "disagree": 0}, "mean_difference": 0.11, "mean_absolute_difference_as_percent_of_the_mean_size": 0.0, "mean_absolute_difference_in_changes_between_members_as_percent_of_their_mean_size": 29.4}}}, {"quantity": "shift from free Si(nPr)Cl3's C bonded to 2 H, C and Si, in eV", "methods_and_checks": ["Plane-wave PAW DFT in VASP 6.6.1, as the difference of total energies with and without a core hole, corrected on a surface for the hole's periodic images. Each functional takes the same structure, which r²SCAN+rVV10 in our DFT code relaxed, mostly from a learned potential's proposal. Each element's binding energies are tied to one measured line, so the functionals' agreement on their size shows little, and it's their changes between members that test them. The runs have a frozen core, and on our test molecules r²SCAN's 2p shifts of Al, Si, P and S were on average 6 to 7% larger than all-electron PySCF's, by up to 0.6 eV, and some metals' were off by as large a share or more. A small shift whose initial- and final-state parts nearly cancel can be off by a larger one. A member with unlike atoms of an element gives the sort that its note names. Unless the quantity names an element, that atom can be of another element from one member to the next, as the one that binds comes first. Outside metals each face has its own zero, its vacuum level, so a change of binding energy between faces includes that of their potentials, and spectra wouldn't show it as it stands. Members can differ in their site and coverage, and their own records have the known errors."], "members": [{"member": "bare Ru(0001)", "note": "1s of C in C3H7Cl2Si, bonded to 2 H, C and Si; counted from free Si(nPr)Cl3's C bonded to 2 H, C and Si; its sort is unchecked against measurements", "r²SCAN": -1.6, "RPBE": -1.66, "PBEsol": -1.5}, {"member": "Ru(0001), with a quarter layer of O in hcp hollows (2×2)", "note": "1s of C in C3H7ClSi, bonded to 2 H, C and Si; counted from free Si(nPr)Cl3's C bonded to 2 H, C and Si; its sort is unchecked against measurements", "r²SCAN": -1.76, "RPBE": -1.78, "PBEsol": -1.61}], "agreement": {"margin": 0.1, "all methods": {"on_each_member's_sign": {"agree": 2, "disagree": 0}, "on_each_pair's_order": {"agree": 1, "disagree": 0}}, "RPBE against r²SCAN": {"on_each_member's_sign": {"agree": 2, "disagree": 0}, "on_each_pair's_order": {"agree": 1, "disagree": 0}, "mean_difference": -0.04, "mean_absolute_difference_as_percent_of_the_mean_size": 2.4, "mean_absolute_difference_in_changes_between_members_as_percent_of_their_mean_size": 25.0}, "PBEsol against r²SCAN": {"on_each_member's_sign": {"agree": 2, "disagree": 0}, "on_each_pair's_order": {"agree": 1, "disagree": 0}, "mean_difference": 0.125, "mean_absolute_difference_as_percent_of_the_mean_size": 7.4, "mean_absolute_difference_in_changes_between_members_as_percent_of_their_mean_size": 31.2}}}, {"quantity": "shift from free Si(nPr)Cl3's C bonded to 2 H and 2 C, in eV", "methods_and_checks": ["Plane-wave PAW DFT in VASP 6.6.1, as the difference of total energies with and without a core hole, corrected on a surface for the hole's periodic images. Each functional takes the same structure, which r²SCAN+rVV10 in our DFT code relaxed, mostly from a learned potential's proposal. Each element's binding energies are tied to one measured line, so the functionals' agreement on their size shows little, and it's their changes between members that test them. The runs have a frozen core, and on our test molecules r²SCAN's 2p shifts of Al, Si, P and S were on average 6 to 7% larger than all-electron PySCF's, by up to 0.6 eV, and some metals' were off by as large a share or more. A small shift whose initial- and final-state parts nearly cancel can be off by a larger one. A member with unlike atoms of an element gives the sort that its note names. Unless the quantity names an element, that atom can be of another element from one member to the next, as the one that binds comes first. Outside metals each face has its own zero, its vacuum level, so a change of binding energy between faces includes that of their potentials, and spectra wouldn't show it as it stands. Members can differ in their site and coverage, and their own records have the known errors."], "members": [{"member": "bare Ru(0001)", "note": "1s of C in C3H7Cl2Si, bonded to 2 H and 2 C; counted from free Si(nPr)Cl3's C bonded to 2 H and 2 C; its sort is unchecked against measurements", "r²SCAN": -1.46, "RPBE": -1.52, "PBEsol": -1.39}, {"member": "Ru(0001), with a quarter layer of O in hcp hollows (2×2)", "note": "1s of C in C3H7ClSi, bonded to 2 H and 2 C; counted from free Si(nPr)Cl3's C bonded to 2 H and 2 C; its sort is unchecked against measurements", "r²SCAN": -1.47, "RPBE": -1.48, "PBEsol": -1.31}], "agreement": {"margin": 0.1, "all methods": {"on_each_member's_sign": {"agree": 2, "disagree": 0}, "on_each_pair's_order": {"agree": 0, "disagree": 0, "too_close_to_tell": 1}}, "RPBE against r²SCAN": {"on_each_member's_sign": {"agree": 2, "disagree": 0}, "on_each_pair's_order": {"agree": 0, "disagree": 0, "too_close_to_tell": 1}, "mean_difference": -0.035, "mean_absolute_difference_as_percent_of_the_mean_size": 2.4, "mean_absolute_difference_in_changes_between_members_as_percent_of_their_mean_size": null}, "PBEsol against r²SCAN": {"on_each_member's_sign": {"agree": 2, "disagree": 0}, "on_each_pair's_order": {"agree": 0, "disagree": 0, "too_close_to_tell": 1}, "mean_difference": 0.115, "mean_absolute_difference_as_percent_of_the_mean_size": 7.8, "mean_absolute_difference_in_changes_between_members_as_percent_of_their_mean_size": null}}}, {"quantity": "shift from free Si(nPr)Cl3's C bonded to 3 H and C, in eV", "methods_and_checks": ["Plane-wave PAW DFT in VASP 6.6.1, as the difference of total energies with and without a core hole, corrected on a surface for the hole's periodic images. Each functional takes the same structure, which r²SCAN+rVV10 in our DFT code relaxed, mostly from a learned potential's proposal. Each element's binding energies are tied to one measured line, so the functionals' agreement on their size shows little, and it's their changes between members that test them. The runs have a frozen core, and on our test molecules r²SCAN's 2p shifts of Al, Si, P and S were on average 6 to 7% larger than all-electron PySCF's, by up to 0.6 eV, and some metals' were off by as large a share or more. A small shift whose initial- and final-state parts nearly cancel can be off by a larger one. A member with unlike atoms of an element gives the sort that its note names. Unless the quantity names an element, that atom can be of another element from one member to the next, as the one that binds comes first. Outside metals each face has its own zero, its vacuum level, so a change of binding energy between faces includes that of their potentials, and spectra wouldn't show it as it stands. Members can differ in their site and coverage, and their own records have the known errors."], "members": [{"member": "bare Ru(0001)", "note": "1s of C in C3H7Cl2Si, bonded to 3 H and C; counted from free Si(nPr)Cl3's C bonded to 3 H and C; its own record has a doubt; its sort is unchecked against measurements. With a hole in every cell the work function is under 2 eV, so the species probably draws too many electrons.", "r²SCAN": -0.92, "RPBE": -0.87, "PBEsol": -0.81}, {"member": "Ru(0001), with a quarter layer of O in hcp hollows (2×2)", "note": "1s of C in C3H7ClSi, bonded to 3 H and C; counted from free Si(nPr)Cl3's C bonded to 3 H and C; its own record has a doubt; its sort is unchecked against measurements. With a hole in every cell the work function is under 2 eV, so the species probably draws too many electrons.", "r²SCAN": -0.99, "RPBE": -0.88, "PBEsol": -0.77}], "agreement": {"margin": 0.1, "all methods": {"on_each_member's_sign": {"agree": 2, "disagree": 0}, "on_each_pair's_order": {"agree": 0, "disagree": 0, "too_close_to_tell": 1}}, "RPBE against r²SCAN": {"on_each_member's_sign": {"agree": 2, "disagree": 0}, "on_each_pair's_order": {"agree": 0, "disagree": 0, "too_close_to_tell": 1}, "mean_difference": 0.08, "mean_absolute_difference_as_percent_of_the_mean_size": 8.4, "mean_absolute_difference_in_changes_between_members_as_percent_of_their_mean_size": null}, "PBEsol against r²SCAN": {"on_each_member's_sign": {"agree": 2, "disagree": 0}, "on_each_pair's_order": {"agree": 0, "disagree": 0, "too_close_to_tell": 1}, "mean_difference": 0.165, "mean_absolute_difference_as_percent_of_the_mean_size": 17.3, "mean_absolute_difference_in_changes_between_members_as_percent_of_their_mean_size": null}}}, {"quantity": "shift from the substrate's own line, of a surface atom that the species has changed, in eV", "methods_and_checks": ["Plane-wave PAW DFT in VASP 6.6.1, as the difference of total energies with and without a core hole, corrected on a surface for the hole's periodic images. Each functional takes the same structure, which r²SCAN+rVV10 in our DFT code relaxed, mostly from a learned potential's proposal. Each element's binding energies are tied to one measured line, so the functionals' agreement on their size shows little, and it's their changes between members that test them. The runs have a frozen core, and on our test molecules r²SCAN's 2p shifts of Al, Si, P and S were on average 6 to 7% larger than all-electron PySCF's, by up to 0.6 eV, and some metals' were off by as large a share or more. A small shift whose initial- and final-state parts nearly cancel can be off by a larger one. A member with unlike atoms of an element gives the sort that its note names. Unless the quantity names an element, that atom can be of another element from one member to the next, as the one that binds comes first. Outside metals each face has its own zero, its vacuum level, so a change of binding energy between faces includes that of their potentials, and spectra wouldn't show it as it stands. Members can differ in their site and coverage, and their own records have the known errors."], "members": [{"member": "bare Ru(0001)", "note": "3d5/2 of surface Ru bonded to 9 Ru, and to Si of the species; its sort is unchecked against measurements", "r²SCAN": -0.37, "RPBE": -0.36, "PBEsol": -0.38}, {"member": "Ru(0001), with a quarter layer of O in hcp hollows (2×2)", "note": "3d5/2 of surface Ru bonded to 9 Ru, and to Si of the species; its sort is unchecked against measurements", "r²SCAN": -0.32, "RPBE": -0.31, "PBEsol": -0.33}], "agreement": {"margin": 0.1, "all methods": {"on_each_member's_sign": {"agree": 2, "disagree": 0}, "on_each_pair's_order": {"agree": 0, "disagree": 0, "too_close_to_tell": 1}}, "RPBE against r²SCAN": {"on_each_member's_sign": {"agree": 2, "disagree": 0}, "on_each_pair's_order": {"agree": 0, "disagree": 0, "too_close_to_tell": 1}, "mean_difference": 0.01, "mean_absolute_difference_as_percent_of_the_mean_size": 2.9, "mean_absolute_difference_in_changes_between_members_as_percent_of_their_mean_size": null}, "PBEsol against r²SCAN": {"on_each_member's_sign": {"agree": 2, "disagree": 0}, "on_each_pair's_order": {"agree": 0, "disagree": 0, "too_close_to_tell": 1}, "mean_difference": -0.01, "mean_absolute_difference_as_percent_of_the_mean_size": 2.9, "mean_absolute_difference_in_changes_between_members_as_percent_of_their_mean_size": null}}}]}